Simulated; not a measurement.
{"formula": "Ag3Cu3P2S8", "space_group": "P1", "property": "self-trapping of a carrier as a small polaron", "of": {"carrier": "hole"}, "method": {"name": "r²SCAN supercell at one k-point, searched from several distortions in PBEsol, with the carrier's self-interaction avoided by taking its energy from an orbital of the distorted, neutral cell and its forces from a run with a twentieth of it", "program": "VASP 6.6.1, with our DFT code for the permittivities", "known_error": "In 34 cases in oxides and halides, of which only three were free holes, it agreed with measurement on whether a carrier traps itself."}, "notes": ["Only a few of the crystal's bonds and sites were distorted, so a trap elsewhere isn't ruled out.", "The remaining notes are on the crystal's structure and ground state.", "r²SCAN puts Cu's and Ag's filled d levels too high, so such a compound's gap is typically 0.6 to 1.1 eV too narrow, and can close."], "values": {"trapping_energy_eV": 0.0}, "structure": {"cell": {"a": 6.261, "b": 6.365, "c": 7.705, "alpha": 89.59, "beta": 89.63, "gamma": 89.48}, "sites": [["Ag", "1a", 0, 0, 0], ["Ag", "1a", 0.0079, 0.474, 0.7398], ["Ag", "1a", 0.4834, 0.2983, 0.4914], ["Cu", "1a", 0.0023, 0.4863, 0.2464], ["Cu", "1a", 0.4877, 0.8577, 0.7512], ["Cu", "1a", 0.494, 0.8416, 0.2468], ["P", "1a", 0.4944, 0.3482, 0.0019], ["P", "1a", 0.9805, 0.974, 0.4919], ["S", "1a", 0.313, 0.9351, 0.4967], ["S", "1a", 0.3624, 0.5026, 0.2161], ["S", "1a", 0.4001, 0.0326, 1.0012], ["S", "1a", 0.4005, 0.5022, 0.7772], ["S", "1a", 0.821, 0.363, 0.0141], ["S", "1a", 0.8521, 0.8471, 0.7159], ["S", "1a", 0.859, 0.8161, 0.278], ["S", "1a", 0.8894, 0.2846, 0.4752]], "relaxed_in": "r²SCAN", "starting_structure": "a calculated one from the Materials Project"}, "ground_state": {"method": "r²SCAN", "program": "our DFT code", "energy_above_hull_meV_per_atom": 6, "magnetic_order": "none"}, "notes_on_the_results": {"notes": ["The supercell has 64 atoms, and its images lie 11.8 Å apart. In that cell, at one mean-value k-point, away from Γ, VASP relaxed seven starting distortions with PBEsol, in which none bound the hole, and then the likeliest of them with r²SCAN. In r²SCAN, at that k-point, the undistorted cell's highest filled orbital is 50% on Cu, 36% on S and 14% on Ag, counting only what lies within spheres about the atoms.", "No self-trapped hole was found. From the likeliest starting structure it spread too far to count as localised in both functionals, even when the forces that it exerts on the atoms were artificially increased. So the trapping energy is given as 0. A large polaron, wider than the cell, isn't ruled out.", "A starting distortion around a single atom was calculated for Cu and S, and for no other element. A lower state may have been missed, since the starting structures covered two of the three sites of Cu and two of the eight sites of S."]}, "run_times": {"this_property": ["Our DFT code, r²SCAN single point (16 atoms, 36 k-points): 21 s on 4 vCPUs (AMD EPYC).", "Our DFT code, r²SCAN DFPT Γ-point phonons, permittivity and Born charges with their ground state (16 atoms, 54 k-points, further k-points of its own for the field's response): 3.4 min on 16 vCPUs (AMD EPYC).", "pydefect, finite-size charge corrections: 2 s on 4 vCPUs (Intel Xeon)."]}}